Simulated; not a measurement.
{"formula": "Nd5Tl3", "space_group": "I4/mcm", "property": "Bader charges", "method": {"name": "r²SCAN, with Bader's analysis of the density", "program": "our DFT code", "known_error": "In our tests on ten compounds of lanthanides with 4f in the core, our DFT code's charge on the lanthanide was 0.03 to 0.08 e higher than VASP's, and no other element's differed by more."}, "notes": ["Sites are numbered by element in the order of the structure's list, and are given only where an element's atoms differ by 0.05 e or more.", "A Bader charge is not an oxidation state: in a salt it's usually smaller, and in an alloy it also counts how the atoms share the space.", "Our own script averages the atoms' charges, and gives any maximum of the density on a bond between two like atoms of a non-metal or metalloid to those atoms.", "The values leave out spin–orbit coupling.", "The remaining notes are on the crystal's structure and ground state.", "Nd is calculated as trivalent, with its 4f electrons held in the core, so their moment and levels are left out. Its PAW file is pslibrary's, regenerated with an added f projector that was set by agreement with VASP.", "The ground state's values with spin–orbit coupling are our DFT code's without it, plus the changes that VASP finds in r²SCAN, since our DFT code can't add it with our PAW files that hold 4f electrons in the core."], "caution": "Some of these results are doubtful; see the notes after them.", "values": {"mean_charges_e": null}, "structure": {"cell": {"a": 12.576, "c": 6.301}, "sites": [["Nd", "4b", 0, 0.5, 0.25], ["Nd", "16k", 0.0861, 0.2171, 0], ["Tl", "4a", 0, 0, 0.25], ["Tl", "8h", 0.1599, 0.6599, 0]], "relaxed_in": "r²SCAN", "starting_structure": "a calculated one from the Materials Project"}, "ground_state": {"method": "r²SCAN", "program": "our DFT code", "energy_above_hull_meV_per_atom": 0, "magnetic_order_without_4f_moments": "ferromagnetic", "kind_of_order_is_decided_in_this_method": false}, "notes_on_the_results": {"notes": ["A run for this analysis departs from the ground state's: a moment differs by 0.72 μB. So one of the two isn't converged, or they are in different states. For that reason its figures, which follow, don't count as the crystal's values.", "Bader charges, in e, as each element's mean: Nd +1.11 and Tl −1.84.", "Where an element's atoms differ, their charges by site are: Nd1 +0.69, Nd2 +1.21, Tl1 −1.64 and Tl2 −1.94.", "The atoms' regions have mean volumes, in Å³, of: Nd 25.9 and Tl 39.9.", "The remaining notes are on the crystal's structure and ground state.", "Learned potentials relaxed some other structures of this formula and put them higher, and DFT didn't calculate them, so one may still be lower.", "The magnetic order is undecided, since the lowest states are too close to rank with confidence. DFT often gives a metal weak moments, outside its 4f shells, that the real one lacks, so this one's may not be real."]}, "run_times": {"this_property": ["Our DFT code, r²SCAN single point with Bader charges (16 atoms, 180 k-points, spin-polarised): 80 s on 16 vCPUs (AMD EPYC)."]}}